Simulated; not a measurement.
{"formula": "Zr5Pt0.75Ir2.25", "space_group": "P6_3/mcm", "property": "random alloy", "of": {"alloy": "Zr5(Pt1-xIrx)3", "x": 0.75}, "method": {"name": "r²SCAN on a special quasirandom cell of 64 atoms, at 0 K and without the entropy of mixing", "program": "The DFT code, and icet 4.0 for the arrangement", "known_error": "We have no test on such alloys, and in our tests on eight alloys of two metals, the mixing energy missed the measured or fitted one by 17 meV per atom on average, and by 48 in Cu–Au."}, "notes": ["Neither end member was found to have moments, and the cell was calculated without spin.", "The distances are means over each shared site's 11 nearest atoms.", "The formation energy is relative to ω-Zr (lower in r²SCAN than its usual form), fcc Ir and fcc Pt."], "structure": {"cell": {"a": 8.092, "c": 5.491}, "sites": [["Zr", "4d", "1/3", "2/3", 0], ["Zr", "6g", 0.2432, 0, 0.25], [{"Pt": 0.25, "Ir": 0.75}, "6g", 0.6033, 0, 0.25]], "relaxed_in": "r²SCAN", "starting_structure": "one between the relaxed Zr5Pt3 and Zr5Ir3, both begun in the structure of Zr5Pt3, which is a calculated one from the Materials Project"}, "values": {"mixing_energy_meV_per_atom": -3.6, "interaction_parameter_eV_per_shared_site": -0.052, "formation_energy_eV_per_atom": -0.841, "density_g_per_cm3": 11.04, "volume_Å3_per_atom": 19.46, "volume_above_vegards_law_percent": 0.0, "mean_nearest_neighbour_distances_Å": {"Zr–Pt": 2.9, "Zr–Ir": 2.87, "Pt–Pt": 3.18, "Pt–Ir": 3.22, "Ir–Ir": 3.22}}, "ground_state": {"method": "r²SCAN", "program": "dft", "energy_above_hull_meV_per_atom": 22}, "notes_on_the_results": {"notes": ["By a learned potential, Zr5Pt3 would distort in this structure and gain 2 meV per atom. Its energy and volume leave that out, while the alloy's cell was free to distort, so the mixing energy may be too low, and the departure from Vegard's law may be the distortion's.", "Among measured and predicted phases the hull is of Zr2Ir (Pnma), Zr5Ir3 (P6_122) and ZrPt (Cmcm), and lies 26 meV per atom below the end members in this structure, from which the mixing energy is taken.", "The mixing energy takes the end members on the cell's own k-points, and would be −3.0 meV per atom with them on their usual meshes. In our tests on small cells of metals, the k-points left errors of up to 4 meV per atom in the mixing energy.", "The structure is the supercell's average, in Zr5Pt3's symmetry, and the atoms lie up to 0.07 Å from its sites. A learned potential took the relaxation's first steps, and DFT finished it."]}, "run_times": {"this_property": ["r²SCAN single point, 11 runs (16 atoms): from 12 s (175 k-points, light settings) to 61 s (175 k-points, spin-polarised, light settings) on 4 vCPUs, summing to 4.9 min.", "r²SCAN single point, 7 runs (spin-polarised, light settings): from 15 s (16 atoms, 175 k-points) to 1.9 min (32 atoms, 100 k-points) on 16 vCPUs (AMD EPYC), summing to 3.8 min.", "r²SCAN relaxation, 2 runs (16 atoms): 13 s (175 k-points, 6 steps) and 17 s (324 k-points, 4 steps) on 16 vCPUs (AMD EPYC).", "r²SCAN single point with band energies (16 atoms, 200 k-points, bands at 78 k-points): 12 s on 16 vCPUs (AMD EPYC).", "r²SCAN single point with density of states (16 atoms, 96 k-points, 768-point k-mesh for the density of states): 9 s on 16 vCPUs (AMD EPYC).", "r²SCAN+SOC single point with density of states (16 atoms, 96 k-points, 768-point k-mesh for the density of states): 45 s on 16 vCPUs (AMD EPYC).", "The learned potential PET-MAD, first guess at the structure, which DFT may not use (16 atoms): 10 s on 4 vCPUs (AMD EPYC).", "r²SCAN single point, 15 runs (16 atoms): from 15 s (175 k-points, light settings) to 84 s (300 k-points) on 4 vCPUs (AMD EPYC), summing to 8.8 min.", "r²SCAN single point, 7 runs: from 10 s (16 atoms, 175 k-points, spin-polarised, light settings) to 2.3 min (64 atoms, 75 k-points) on 16 vCPUs (AMD EPYC), summing to 4.7 min.", "r²SCAN relaxation, 2 runs (5 steps): 11 s (16 atoms, 175 k-points) and 4.8 min (64 atoms, 40 k-points) on 16 vCPUs (AMD EPYC).", "r²SCAN single point with band energies (16 atoms, 175 k-points, bands at 78 k-points): 16 s on 16 vCPUs (AMD EPYC).", "The learned potential PET-MAD, relaxations of the shaken end members, with the choice of their supercell (64 atoms): 44 s on 4 vCPUs (AMD EPYC).", "icet and the learned potential PET-MAD, search for a special quasirandom structure, and its relaxation to start DFT from (64 atoms): 45 s on 4 vCPUs (AMD EPYC).", "Together these used 5.1 vCPU-hours.", "Of these, the runs added for a random alloy's supercell (methods run: r²SCAN, a learned potential) used 4.9 vCPU-hours.", "A calculation may also rest on runs that weren't added for it.", "Its runs, timed or not, include those on its pure end members."]}}